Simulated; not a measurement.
{"formula": "Ti3O5", "space_group": "C2/c", "property": "refractive index and optical absorption", "method": {"name": "r²SCAN+U by independent particles, moved to HSE06's gap, without excitons, local fields, phonons or spin–orbit coupling", "program": "dft"}, "notes": ["HSE06 can hold up moments and open a false gap in a compound that is really a metal, as many with one d electron or a mixed valence are.", "Coordinates of k are in the reciprocal axes of the conventional cell.", "The remaining notes are on the crystal's structure and ground state.", "r²SCAN+U can choose the wrong magnetic order, or give one to a crystal that really has none.", "A U can give moments to a compound with one d electron that really has none, as it does the metal SrVO₃, and VO₂, whose ions really pair."], "caution": "Some of these results are doubtful; see the notes after them.", "values": {"refractive_index_at_589_nm": null, "onset_of_direct_absorption_at_1_per_μm_eV": null}, "structure": {"cell": {"a": 10.406, "b": 5.056, "c": 7.191, "beta": 112.79}, "sites": [["Ti", "4a", 0, 0, 0], ["Ti", "8f", 0.1324, 0.4899, 0.227], ["O", "4e", 0, 0.1877, 0.25], ["O", "8f", 0.0744, 0.3348, 0.942], ["O", "8f", 0.1849, 0.147, 0.6538]], "relaxed_in": "r²SCAN+U (U = 1.4 eV on Ti)", "starting_structure": "a measured one from the Crystallography Open Database"}, "ground_state": {"method": "r²SCAN+U", "program": "dft", "energy_above_hull_meV_per_atom": 5, "magnetic_order": "ferromagnetic", "kind_of_order_is_decided_in_this_method": false}, "notes_on_the_results": {"notes": ["The unshifted direct gap is under 0.15 eV. The dipoles grow as one over that gap, and a shift doesn't shrink them, so the absorption near the edge can be far too high. So none of the figures in these notes is given as a value.", "Optical spectrum by independent particles, in the DFT code with r²SCAN+U, without excitons, local fields, phonons or spin–orbit coupling. Every transition is moved up by 0.69 eV, which makes the least direct gap 0.79 eV, as in HSE06. That is also its band gap.", "The transition across r²SCAN+U's least direct gap, at the zone-boundary point k = (1, 0, 0), is weak: its Kane energy 2|p|²/m is 0.05 eV, as a mean over polarisations. No transition at that point up to 3.0 eV higher has a mean Kane energy of 1 eV.", "Averaged over polarisations, absorption reaches 1 per μm (10⁴ cm⁻¹) at 0.80 eV, which is 0.01 eV above the band gap of 0.79 eV, and 10 per μm at 1.32 eV. At 589 nm (2.10 eV) it is 15 per μm.", "Some polarisation reaches 1 per μm at 0.79 eV, and at 1.11 eV all of them do, a spread of 0.32 eV.", "Up to 8 eV, the mean ε₂ has peaks of 11 at 1.5 eV and 1.8 at 2.8 eV.", "With the ions held, the mean permittivity is 8.24 in the static limit, for a long-wave index of 2.87 and a birefringence of 0.509. At 589 nm the mean refractive index is 1.53 (0.93 along b, 1.58 at 45° from c and 2.12 at 22° from a), with a birefringence of 1.186. That photon's energy lies above the direct gap, so the index there is the real part of a complex one, and can change fast with the wavelength. The mean index rises by 0.3939 from 656 to 486 nm, for an Abbe number of 1.4, which doesn't count, since the crystal absorbs at or near those wavelengths.", "Sunlight (AM1.5G) offers 55.1 mA/cm² above the band gap of 0.79 eV, of which a film 500 nm thick on a mirror, with no reflection at its front, absorbs 52.2. With only the radiative loss of a perfect absorber with that gap, the film's efficiency would be 24.3%.", "The shift exceeds the gap that it corrects, so the strength of the absorption near the edge is uncertain. In a magnet one shift for all transitions is crude, and those within an ion's own shell, which colour many such crystals, are missing.", "The remaining notes are on the crystal's structure and ground state.", "The crystal lies 5 meV per atom above another structure of this formula, one from the Materials Project in space group C2/m.", "The magnetic order is undecided, since the lowest states are too close to rank with confidence."], "on_the_method": {"known_error": "Our tests don't cover a spectrum that fails its checks."}}, "run_times": {"this_property": ["HSE06 single point with band energies, 3 runs (16 atoms, 45 k-points, spin-polarised): from 2.7 min (bands at 5 k-points) to 5.4 min (bands at 4 k-points) on 16 vCPUs, summing to 11 min.", "PBEsol+U single point, 2 runs (16 atoms, 15 k-points, spin-polarised): 7 to 8 s each on 4 vCPUs (AMD EPYC).", "PBEsol+U search for the lowest filling of the orbitals (16 atoms, 15 k-points, spin-polarised, light settings): 68 s on 4 vCPUs (Intel Xeon).", "r²SCAN+U single point with independent-particle optics, 2 runs (16 atoms, 480 k-points, spin-polarised): 51 s (1 k-point for the optics, 49 empty bands) and 12 min (72 empty bands) on 16 vCPUs (AMD EPYC).", "Together these used 6.6 vCPU-hours."]}}